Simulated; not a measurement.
{"step": "MoO2* → MoO* + O*", "face": "tetragonal MoSi₂(112)", "about": "Part of a network of reactions for the thermal atomic layer deposition of MoSi2 on itself. The slab was cut from the crystal at rev-vdW-DF2's lattice (a = 3.215, c = 7.867 Å), and is 8.3 Å thick, with its lowest 57% of atoms held and Si outermost. In rev-vdW-DF2 it had the lowest surface energy of 19 endings of 9 low-index faces that aren't polar, each in its smallest cell, at chemical potentials midway between those of the film's equilibria with its two neighbouring solids. In rev-vdW-DF2's tests of this slab with Cl, CO and an adatom, a finer k-mesh than the energies' moved an energy of adsorption by up to 0.02 eV (1.8%), a wider cell (where the site was the same) by 0.03 eV (2.3%), and more held layers by 0.09 eV (7.4%), where the percentages are of those energies' mean size. Its outer atoms shift off their symmetric places, in patterns that lie within 0.02 eV a cell of one another. The film is taken to be this form of the crystal, though it may grow in another, or be amorphous.", "method": "Plane-wave PAW DFT in our DFT code. rev-vdW-DF2 made the structures and vibrations, from starts that learned potentials proposed, and r²SCAN+rVV10, optB88-vdW and RPBE are single points on those structures. optB88-vdW is close kin to rev-vdW-DF2, so their agreement shows little, and RPBE has no dispersion, so it binds large fragments too weakly. A star marks what is adsorbed. Each fragment is alone in its cell on a clean face, where a film that grows is crowded and rough. Energies are electronic, with no zero-point energy unless they say so. The slab is Mo24Si60, with its lowest 48 atoms held, in a cell of 1.24 nm² by 25 Å, with a dipole correction. Its k-mesh is 2×2 shifted for structures and 3×3 for energies, which are extrapolated from a Gaussian smearing of 0.2 eV. Each energy had a search for lower electronic states. rev-vdW-DF2's also tested for a magnet, and the other methods have spin only where it found one. Wavenumbers are with the slab held still, so by the reduced mass the stretch of a bond to one of its atoms is too low, by up to about half where that atom is much the lighter. Reactants and products are each at their lowest found, and apart, from runs that aren't among those timed here. Atoms count as bonded within 1.22 times the sum of their covalent radii plus 0.1 Å, and hollows of different stacking aren't told apart.", "search": "The learned potential PET-MAD began 18 scans and 40 guesses with the bonds half made, and refined the lowest, which it also tried at 24 other places. Another learned potential climbed from 32 copies of the lowest tops. DFT tried 4 of the lowest paths, and a lower one may exist. Moves between sites and conformers are taken to be faster than the step. One calculator jumped between all these structures, which is the likely cause of any warning on its trajectory's energy.", "known_errors": ["Against 15 barriers of small molecules on Ru, Rh, Ir and NiAl, derived from measurements (three are those of functionals that match molecular beams, one of them RPBE), the mean absolute error was 0.41 eV (46% of the mean size) in rev-vdW-DF2, 0.50 (55%) in r²SCAN+rVV10, 0.35 (39%) in optB88-vdW and 0.16 (18%) in RPBE. On average rev-vdW-DF2 put the 7 from the gas 0.56 eV (77%) too low, the 5 splittings on the surface 0.29 eV (31%) too low and the 3 recombinations 0.28 eV (22%) too high. In rev-vdW-DF2, 29 differences between them of over 0.2 eV (0.87 on average) were 58% off, and 86% had the right sign. So rev-vdW-DF2 missed our pass mark (0.2 eV and 25%, with differences under 50% off and 85% right in sign). RPBE met it. Trends between faces are barely tested. No measured case had a halogen, a precursor or a large ligand, or was on Mo or a silicide.", "In all 26 whole reactions that were checked against tabulated enthalpies (of metal halides, carbonyls and RuO₄), all four methods put the way from the gaseous precursor to the film too far uphill, by a mean 1.6 to 1.9 eV a molecule (47% to 57% of the mean size). Their spread doesn't show this error, and how it's shared among the steps is unknown.", "A random 162 steps were searched again on PET-MAD alone, about three times as hard and from another seed. In rev-vdW-DF2 its top was over 0.1 eV lower (about 14% of a typical barrier) in 24, and that much higher in 11. Only 10 of the lower ones were converged saddles that lead to the products, and those were at most 0.5 eV lower.", "As a test of the program alone, VASP made r²SCAN+rVV10 single points on the same structures for 1099 steps of smaller fragments without spin. Its barriers differed from our DFT code's by a mean 0.004 eV (0.6% of their mean size), and by at most 0.03."], "outcome": "The top is a saddle that was converged on DFT's forces, with a negative curvature along its mode. DFT relaxations from its two sides gave the structures before and after it. Those could stop at 0.05 eV/Å, so either may be a shelf and no true minimum.", "top_above_the_reactants_eV": {"rev-vdW-DF2": 1.18, "r²SCAN+rVV10": 1.35, "optB88-vdW": 1.17, "RPBE": 1.38, "range": "0.21 eV, 17% of their mean size (0.18 eV without RPBE)"}, "reaction_energy_eV": {"rev-vdW-DF2": 0.28, "r²SCAN+rVV10": 0.42, "optB88-vdW": 0.26, "RPBE": 0.41, "range": "0.16 eV, 47% of their mean size (0.16 eV without RPBE)", "signs": "agree"}, "rates": {"about": "By transition-state theory, at kT/h over the highest in free energy of the top and the two sides, with no tunnelling, diffusion or count of equivalent paths. Where two fragments meet, a constant is per site, and is to be multiplied by both coverages. The adsorbate's atoms vibrate harmonically on a rigid slab, with imaginary modes and those under 50 cm⁻¹ raised to that, which understates the entropy of what is loosely bound.", "°C": [200, 300, 400], "forward": {"rev-vdW-DF2_zero_point_change_to_the_top_eV": -0.02, "rev-vdW-DF2_prefactor_over_the_top_at_300_°C_per_s": "3.5e+12", "log10_rate_constant_per_s": {"rev-vdW-DF2": [0.2, 2.4, 3.9], "r²SCAN+rVV10": [-1.7, 0.8, 2.6], "optB88-vdW": [0.2, 2.4, 3.9], "RPBE": [-2.0, 0.6, 2.4], "range": [2.2, 1.8, 1.5], "range_without_RPBE": [1.9, 1.6, 1.3]}}, "backward": {"rev-vdW-DF2_zero_point_change_to_the_top_eV": -0.02, "rev-vdW-DF2_prefactor_over_the_top_at_300_°C_per_s": "6.7e+12", "log10_rate_constant_per_s": {"rev-vdW-DF2": [3.5, 5.2, 6.3], "r²SCAN+rVV10": [3.1, 4.8, 6.0], "optB88-vdW": [3.4, 5.1, 6.2], "RPBE": [2.7, 4.5, 5.8], "range": [0.8, 0.7, 0.5], "range_without_RPBE": [0.4, 0.4, 0.3]}}}, "in_rev-vdW-DF2": {"apart": {"MoO2*": "Mo to 2 Mo and 5 Si; O to 1 Si (×2)", "MoO*": "Mo to 2 Mo and 5 Si; O to 1 Si", "O*": "O to 1 Mo and 2 Si"}, "along_the_path": {"before": {"eV_against_the_top_on_the_structures_mesh": -0.12, "parting_Mo1–O2_Å": 2.03, "bonded": "Mo to 2 Mo and 5 Si; O to 1 Mo and 1 Si; O to 1 Si"}, "top": {"eV_against_the_top_on_the_structures_mesh": 0.0, "parting_Mo1–O2_Å": 2.21, "bonded": "Mo to 2 Mo and 5 Si; O to 1 Mo and 2 Si; O to 1 Si"}, "after": {"eV_against_the_top_on_the_structures_mesh": -0.57, "parting_Mo1–O2_Å": 2.97, "bonded": "Mo to 2 Mo and 5 Si; O to 1 Mo and 2 Si; O to 1 Si"}}, "at_the_top": {"bonds_to_the_slab_Å": {"Mo1–Si(s)": [2.48, 2.5, 2.52, 2.55, 2.73], "Mo1–Mo(s)": [2.92, 3.37], "O2–Si(s)": [1.73, 2.27], "O2–Mo(s)": [2.2], "O3–Si(s)": [1.67]}, "own_bonds_Å": {"Mo1–O2": 2.21, "Mo1–O3": 2.01}, "bader_charge_e": -2.03, "bader_charges_e": {"Mo1": 0.69, "O2": -1.4, "O3": -1.32}, "work_function_eV": {"clean": 4.58, "with_it": 4.73}, "d_band_centre_of_the_bonded_atoms_when_clean_eV": -0.28, "largest_move_of_a_slab_atom_Å": 0.66, "wavenumbers_cm-1": "101i 155 194 197 221 362 396 524 658", "structure_Å": "Mo1 0.00 0.00 0.66; O2 0.83 2.04 0.52; O3 -1.63 0.58 1.69; Si(s) 0.24 -0.20 -1.79; Mo(s) 2.65 -0.99 -1.16; Mo(s) -0.58 2.21 -1.16; Si(s) 2.12 1.34 -0.40; Si(s) -1.48 -1.73 -0.50; Si(s) 0.87 -2.30 0.09; Si(s) -2.34 0.74 0.19; Si(s) 0.81 4.26 0.04"}}, "run_times": ["a search for a fragment's poses with the learned potential PET-MAD (87 atoms): 729 s on 16 vCPUs (AMD EPYC).", "a search for a step's saddles with the learned potential PET-MAD (87 atoms): 940 s on 16 vCPUs (AMD EPYC).", "rev-vdW-DF2 search for a saddle and its ends in our DFT code, with the learned potential PET-MAD choosing the steps, 2 runs (87 atoms): 1,039 to 1,135 s each on 16 vCPUs (AMD EPYC).", "rev-vdW-DF2 relaxation of a slab in our DFT code (84 atoms): 23 s on 16 vCPUs (AMD EPYC).", "rev-vdW-DF2 single point on a slab in our DFT code, with a search for lower electronic states, 3 runs (84 to 87 atoms): 16 to 404 s each on 16 vCPUs (AMD EPYC).", "r²SCAN+rVV10 single point on a slab in our DFT code, with a search for lower electronic states, 2 runs (84 to 87 atoms): 92 to 143 s each on 16 vCPUs (AMD EPYC).", "optB88-vdW single point on a slab in our DFT code, with a search for lower electronic states, 2 runs (84 to 87 atoms): 29 to 79 s each on 16 vCPUs (AMD EPYC).", "RPBE single point on a slab in our DFT code, with a search for lower electronic states, 2 runs (84 to 87 atoms): 41 to 46 s each on 16 vCPUs (AMD EPYC).", "searches for saddles and their ends with a learned potential, and not DFT (87 atoms): 27 s on one shared H100.", "rev-vdW-DF2 force constants of an adsorbate by finite differences in our DFT code (87 atoms): 521 s on 16 vCPUs (AMD EPYC)."]}